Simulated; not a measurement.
{"formula": "BaCuSnAs2", "space_group": "C2/m", "property": "electric field gradients and quadrupole couplings", "method": {"name": "r²SCAN+rVV10", "program": "dft", "known_error": "In our tests on 74 crystals, 83 quadrupole couplings of various elements lay typically 10% from the measured ones, and within 25% four times in five, though small ones can be far off."}, "notes": ["The gradients are for atoms at rest. Vzz is the tensor's principal value of largest size. A coupling is the size of eQVzz/h, for the isotope's tabulated quadrupole moment Q (Stone, IAEA, INDC(NDS)-0833, 2021). A site's number counts its element's sites in the structure's order.", "Spin–orbit coupling is left out, which can move the gradients at and beside Sn. In our tests it moved some heavy elements' by next to nothing, and Bi's in Bi₂Se₃ by over half."], "caution": "Some of these results are doubtful; see the notes after them.", "structure": {"cell": {"a": 13.235, "b": 4.136, "c": 9.493, "beta": 105.97}, "sites": [["Ba", "4i", 0.1146, 0, 0.2346], ["Cu", "4i", 0.1979, 0, 0.9068], ["Sn", "4i", 0.4264, 0, 0.3431], ["As", "4i", 0.1915, 0, 0.6249], ["As", "4i", 0.3843, 0, 0.0375]], "relaxed_in": "r²SCAN+rVV10", "starting_structure": "a calculated one from the Alexandria database"}, "values": {"sites": {"Ba": {"Vzz_1e21_V_per_m2": -3.8, "asymmetry": 0.59, "isotope": "137Ba", "quadrupole_coupling_size_MHz": 21.7, "highest_NQR_line_MHz": 11.5}, "Cu": {"Vzz_1e21_V_per_m2": 2.68, "asymmetry": 0.54, "Vzz_axis": "towards a neighbouring As", "isotope": "63Cu", "quadrupole_coupling_size_MHz": 14.3, "highest_NQR_line_MHz": 7.47}, "Sn": {"Vzz_1e21_V_per_m2": -14.1, "asymmetry": 0.8}, "As1": {"Vzz_1e21_V_per_m2": -12.1, "asymmetry": 0.44, "isotope": "75As", "quadrupole_coupling_size_MHz": 90.9, "highest_NQR_line_MHz": 46.9}, "As2": {"Vzz_1e21_V_per_m2": 8.14, "asymmetry": 0.26, "isotope": "75As", "quadrupole_coupling_size_MHz": 61.2, "highest_NQR_line_MHz": 31.0}}}, "ground_state": {"method": "r²SCAN+rVV10", "program": "dft", "energy_above_hull_meV_per_atom": 75, "magnetic_order": "none"}, "notes_on_the_results": {"notes": ["By Löwdin's projections, Cu's d orbitals hold 9.71 electrons, and dxy + dx²−y² − (dxz + dyz)/2 − dz² is +0.05, with z along the axis of Vzz. These counts move charge from anions to cations, so they compare only between sites with like neighbours, and to about 0.03 electron. A positive imbalance makes Vzz more positive, but uneven p orbitals, which aren't counted, often outweigh it.", "At Ba, Sn, As1 and As2, a coarser mesh of k-points may change the gradient by up to a quarter, or by 0.04 × 10²¹ V/m² where it is small."]}, "run_times": {"this_property": ["r²SCAN+rVV10 single point with electric field gradients, 2 runs (10 atoms): 47 s (768 k-points) and 85 s (1,600 k-points) on 16 vCPUs (Intel Xeon).", "r²SCAN+rVV10 single point (10 atoms, 400 k-points): 40 s on 16 vCPUs (Intel Xeon).", "Together these used 46 vCPU-minutes."]}}